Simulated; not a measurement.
{"formula": "K3CeZr2Se6", "space_group": "C2/m", "property": "magnetic ground state among collinear orders", "method": {"name": "r²SCAN+rVV10", "program": "dft", "known_error": "On compounds of Ce, Yb and the actinides in our tests, it told rightly whether a magnet has a net moment or is an antiferromagnet in 29 of 41, and gave moments to 30 of 43 that have no magnetic order. Its competing phases and elements may have used any of our builds. Put on one zero, their energies agreed within 0.13 meV per atom in nine of ten, but about one magnetic run in fifty ended in another state."}, "notes": ["The moments are spins alone, and a site's is that within a sphere whose radius is about 0.4 of its atom's shortest bond.", "r²SCAN leaves the 4f electron of trivalent Ce at the Fermi level, which can make an insulator a metal. A partly filled 4f shell has several states in r²SCAN, and a calculation can end in one that is up to 0.1 eV per atom above the lowest.", "r²SCAN+rVV10 can give a metal moments that are too large, or that the real one lacks, and can choose the wrong order.", "The moment on Ce is the spin alone, without the orbital moment, which opposes the spin and is usually larger."], "caution": "Some of these results are doubtful; see the notes after them.", "values": {"magnetic_order": "antiferromagnetic", "kind_of_order_is_decided_in_this_method": false, "net_moment_μB_per_formula_unit": 0.0, "site_moments_μB": {"Ce": [1.01, -1.01], "Zr": [0.31, -0.31]}, "list_of_orders": [{"order": "the ground state's order (spins opposed in half of the Zr–Zr pairs at 3.98 Å, half at 7.94 Å, all of the Ce–Ce pairs at 6.99 Å, half at 7.03 Å and all of the Ce–Zr pairs at 4.00 Å)", "energy_meV_per_magnetic_atom": -6.3}, {"order": "spins opposed in none of the Zr–Zr pairs at 3.98 Å, all at 7.94 Å, none of the Ce–Ce pairs at 6.99 Å, none at 7.03 Å and none of the Ce–Zr pairs at 4.00 Å (0.5 μB on Zr)", "energy_meV_per_magnetic_atom": -2.6}, {"order": "spins opposed in half of the Zr–Zr pairs at 3.98 Å, half at 7.94 Å, all of the Ce–Ce pairs at 6.99 Å, half at 7.03 Å and none of the Ce–Zr pairs at 4.00 Å", "energy_meV_per_magnetic_atom": -1.3}, {"order": "parallel spins (0.5 μB on Zr)", "energy_meV_per_magnetic_atom": 0}]}, "structure": {"cell": {"a": 6.981, "b": 12.217, "c": 7.998, "beta": 107.36}, "sites": [["K", "2a", 0, 0, 0], ["K", "4g", 0, 0.3404, 0], ["Ce", "2d", 0, 0.5, 0.5], ["Zr", "4h", 0, 0.1716, 0.5], ["Se", "4i", 0.2136, 0, 0.7037], ["Se", "8j", 0.2464, 0.3236, 0.7105]], "relaxed_in": "r²SCAN+rVV10", "starting_structure": "a calculated one from the Alexandria database"}, "ground_state": {"method": "r²SCAN+rVV10", "program": "dft", "energy_above_hull_meV_per_atom": 42}, "notes_on_the_results": {"notes": ["By their coarse meshes of k-points, the list's energies can be several meV off.", "The magnetic order is undecided, since the lowest states are too close to rank with confidence. One of them has a net moment of 2.8 μB per formula unit, and the values are for another. Zr spins are opposed in half of the Zr–Zr pairs at 3.98 Å and in all at 4.19 Å. Ce spins are opposed in all of the Ce–Ce pairs at 6.98 Å and in half at 7.04 Å. The spins form alternating (110) layers, 2.0 Å apart.", "This is the lowest state found from 15 collinear starts. The list's distances and energies, per Ce or Zr atom, are from rougher runs with fewer k-points, on the structure to which parallel spins first relaxed. With the two compared states relaxed and with the full k-points, this state lies 1.0 meV per Ce or Zr atom below parallel spins. The list leaves out further states, from +2.2 up.", "Parallel spins gain 16.4 meV per Ce or Zr atom by a distortion that changes the crystal's symmetry, to which an opposed order led, and the comparison allows for that. Much of that gain may come from another filling of the f orbitals, and not from the atoms' moves.", "In its magnetic order, a distortion strains the crystal by up to 1.0% and shifts atoms by up to 0.09 Å, which is averaged out in the structure that is given. Before that averaging, Zr has 6 Se at 2.73 to 2.83 Å."]}}